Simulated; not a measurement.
{"title": "A matched pair for the selective deposition of Mo: MoCl₅, with Hacac as the inhibitor, on Mo(110) and on Si₃N₄", "precursor": "MoCl₅ [molybdenum pentachloride]", "inhibitor": "Hacac [acetylacetone (enol)]", "co-reactant": "H₂ [hydrogen]", "series": ["Selective deposition: each precursor, after Hacac [acetylacetone (enol)], on two surfaces. The first is bare Mo(110), and the second is amorphous Si₃N₄ with 4.3 NH₂ and 4.3 NH per nm²", "Selective deposition: MoCl₅ [molybdenum pentachloride], after each inhibitor, on two surfaces. The first is bare Mo(110), and the second is amorphous Si₃N₄ with 4.3 NH₂ and 4.3 NH per nm²", "Selective deposition: MoCl₅ [molybdenum pentachloride], after Hacac [acetylacetone (enol)], on two surfaces. The first is bare Mo(110), and the second is each member in turn"], "method": "Plane-wave PAW DFT, on periodic slabs. Learned potentials quenched any glass and proposed the poses and paths, and r²SCAN+rVV10 refined the lowest, so it gives the structures, bond lengths and charges. The other functionals' energies are single points on those structures, with hybrids only where the slab has a gap. A lower pose or path may exist, and only a few sorts of first reaction were searched. On a layer those were up to three sorts at what is left of the surface, and one attack on the inhibitor.", "known_errors": "Such calculations failed our test of whether they predict a measured selectivity. A kinetic rule, which we fixed beforehand, turned their energies into a call of growth on one surface, on the other, or with no selectivity. It was right for 22 of 50 published cases (44%), where always saying “no selectivity” is right for 25. Of the 25 selective cases it got 6 and had 3 backwards, and it called 9 of the other 25 selective. Where all the functionals agreed it was right for 19 of 38. On 24 further cases it got 11, as does that same guess. This tests the slabs, the energies and that rule together, and says nothing of any one energy's accuracy. The simpler comparisons of rates that are given here weren't tested themselves, and neither they nor the methods' agreement should be read as a forecast of whether or where a film grows. Each surface is one small, ideal patch, which is taken to stay as it is. A rate is that of the most reactive site that was found, however scarce, so a face with few such sites can seem as reactive as one with many. Steps, grain boundaries, dirt, later reactions, the precursor's decomposition in the gas and the growth of nuclei are left out, so a ratio of first steps' rates isn't a film's selectivity. This method's transition states missed our check against measurements: r²SCAN+rVV10 put 18 of 19, mostly of small molecules on silicon and metals, lower against the gas than experiments do, and was off by 0.38 eV on average (76% of their mean size, or 3.7 decades in a rate at 250 °C), and rev-vdW-DF2 by 0.30 eV (59%). A second check judged r²SCAN+rVV10's mean errors by pass marks that we fixed beforehand. Its measurements are mostly of small molecules, and its desorptions mostly of weakly bound ones, near 200 K. The 55 free-energy barriers to desorption from metals were 22% off, mostly too high, which passes, but is no better than guessing one value for all (rev-vdW-DF2 was 30% off, mostly too low, and misses). Without Au and Ag r²SCAN+rVV10's error is 32%, which would miss. The 31 on bare oxides and graphite were 18% off, which passes (rev-vdW-DF2 was 29% off, and misses). The 20 prefactors of desorption were 1.5 decades off, mostly too high, which only just passes, but is no better than guessing one value for all. The 16 free-energy barriers to a first reaction on metals were 26% off, mostly too low, which misses (rev-vdW-DF2 was 26% off, mostly too low, and misses). The 14 free-energy barriers to a layer's decomposition on metals were 51% off, mostly too high, which misses, and is no better than guessing one value for all (rev-vdW-DF2 was 50% off, and misses). The worst was four times too high, in a perfect layer that left its fragments no free site, and 3 more layers gave no value. The 10 chances that a precursor reacts at a collision were 4.2 decades off, too high in 8, which misses, and is no better than guessing one value for all (rev-vdW-DF2 was 4.0 decades off, too high in 8, and misses). About half of those references are our estimates from the dose that saturates a face, whereas the calculation is for its best site. The 12 chances that H₂ or CH₄ reacts at a collision with a metal were 1.6 decades off, too high in 12, which passes (rev-vdW-DF2 was 1.0 decades off, too high in 10, and passes). The 43 full layers' densities were 27% off, which misses. On metals the outcome was right for 42 of 43 molecules that react on heating, and 18 of 27 that leave whole, which misses. Another 5 of its slowest cases hadn't ended. No rate was checked for a precursor of Mo, Ru or Hf, on a native oxide, or for any precursor on a layer. The Si₃N₄ slab isn't in its lowest form. The values here count from the slab as it was prepared, unless they say otherwise.", "definitions": "Energies are electronic ones, in eV, with no zero-point term. A binding energy, a top and a reaction energy count from the surface and the molecule apart, and are negative where they lie lower. A reaction's top is its highest saddle, or what stands in for one, and its products may lie higher still. Its barrier is that top above the whole molecule's bound state, as it's given. No barrier was searched between that state and the gas or a path's start, so the desorption barrier is taken as the binding's size. A reaction's values are those of the site where its path was followed, and its product may lie lower at another. A table of the fastest reaction's rates takes each method's own fastest at each temperature. But on a layer each reaction's way in from the gas was followed too, and gives the top where it's the harder step. A layer's loss counts from the intact layer, with any co-reactant apart. It's that of one of the better-held molecules, so a weaker one may go sooner, and the last ones later. A method that has no value for it is given r²SCAN+rVV10's in the fates. Those and the uptakes are a freshly dosed layer's, before any co-reactant. A star marks what is bound to the surface, and ·H a molecule or ligand that has taken up a hydrogen.", "rates": {"about": "Rates are by transition-state theory, from each named method's energies on r²SCAN+rVV10's structures, with a value for each temperature. The spread is the range of the methods' logarithms. rev-vdW-DF2 and optB88-vdW are close kin, so their agreement shows little. Gases are ideal, with their translation, rigid rotation, symmetry number and spin. Calculated vibrations are r²SCAN+rVV10's harmonic ones, of the whole molecule and of the surface's light atoms that it engages. A small imaginary one counts as real, and any under 50 cm⁻¹ is raised to that. Vibrations from the clean face are r²SCAN+rVV10's harmonic ones for the same sort of state without the inhibitor, so they leave out any entropy that crowding takes. Estimated vibrations come from a rule of ours, which turns a gas's rigid motions into soft vibrations and is fitted to calculated ones, so their prefactors are only typical ones. On 919 calculated states, most of them outside that fit, it misses the free energy's thermal part by 12% on average (about 13-fold in a rate at 280 °C), and by far more with bulky ligands, so it's shifted to match a like calculated state where there is one. Every site is taken to cover 0.2 nm², to match the calculated one, to ignore its neighbours and to trap each molecule that strikes it while it's empty. Desorption follows from that by detailed balance. “At once” marks a constant over kT/h, about 10¹³ s⁻¹, where this theory fails and no spread is given. A reaction's rate is how fast an unreacted site is converted for good, if that were its only reaction. A product can fall back until its by-product leaves, or until a further step uses it up, which is assumed to take a second. Only the time that a site spends unreacted is counted, so a rate can exceed that step's. A reaction with no barrier, whose product lies below the bound molecule, is taken straight from the gas, with no wait as that molecule, so its rate is an upper limit. A layer's group that leaves as a molecule counts as lost only once it's in the gas. An H atom that splits off an arriving molecule on a metal is assumed not to return. The rate includes the wait for a molecule, so it can't exceed the collisions, and methods that all reach that limit may still differ on the barrier. Tunnelling, other conformers and a weakly bound molecule's free gliding are left out, so the spread isn't the whole error. These are single steps on an ideal face, and not rates of growth.", "celsius": [250, 400, 550], "pressures_Pa": {"inhibitor": 100, "co-reactant": 100}}, "surfaces": {"Mo(110)": {"is": "bare Mo(110)", "work_function_eV": {"r²SCAN+rVV10": 4.74}}, "Si₃N₄": {"is": "amorphous Si₃N₄ with 4.3 NH₂ and 4.3 NH per nm²", "note": "This is one patch of 1.2 nm² of one glass, whose sites differ from each other and from other patches'. Its top has tetrahedra that share an edge, which may be unusually reactive.", "slab's_band_edges_from_the_vacuum_eV": {"r²SCAN+rVV10": {"highest_filled": -4.53, "lowest_empty": -0.76}, "HSE06-D3(BJ)": {"highest_filled": -5.15, "lowest_empty": -0.75}}}}, "precursor_on_the_clean_surfaces": {"Mo(110)": {"cell": "1.12 nm², 64 atoms before the gas, 3×3 k-points and 510 eV", "doubts": ["Some of these results are doubtful; see the notes after them."], "whole_molecule": {"held_by": "4 bonds between its Mo and the face's Mo and 8 bonds between its Cl and the face's Mo", "shortest_distances_Å": {"its Mo to the face's Mo": 2.58, "its Cl to the face's Mo": 2.41}, "its_most_stretched_bond": "Mo–Cl, by 16%", "bader_charge_of_the_bound_molecule_e": -1.8, "binding_energy_eV": {"r²SCAN+rVV10": -6.78, "rev-vdW-DF2": -6.31, "optB88-vdW": -6.23, "spread": "0.55 eV (8%)"}, "vibrations": "calculated", "desorption": {"log10_prefactor_per_second_at_400_C": 17.4, "log10_rate_constant_per_second": {"r²SCAN+rVV10": [-46.6, -32.3, -23.3], "rev-vdW-DF2": [-42.0, -28.8, -20.4], "optB88-vdW": [-41.3, -28.2, -19.9], "spread": [5.3, 4.1, 3.4]}}}, "fastest_reaction_by_r²SCAN+rVV10_at_400_C": {"equation": "MoCl₅ → MoCl₄* + Cl*", "doubts": ["Some of these results are doubtful; see the notes after them."], "sort": "scission of its Mo–Cl bond", "bader_charge_of_the_gas's_atoms_at_its_end_e": -2.19, "reaction_energy_eV": {"r²SCAN+rVV10": -7.56, "rev-vdW-DF2": -6.98, "optB88-vdW": -6.85, "spread": "0.71 eV (9%)"}, "vibrations": "calculated", "notes_on_the_results": {"doubts": ["No barrier was found on the path to its product, so its rate is an upper limit."]}}, "notes_on_the_results": {"doubts": ["The search for poses also met a reacted state (MoCl₅ → MoCl₃* + Cl* + Cl*) at about -7.7 eV in r²SCAN+rVV10, below the bound molecule and every product on the surface that is given. No path to it is given, so the molecule may be held more firmly than these values and rates suggest."]}}, "Si₃N₄": {"cell": "1.16 nm², 105 atoms before the gas, 1×1 k-points and 510 eV", "doubts": ["Some of these results are doubtful; see the notes after them."], "whole_molecule": {"held_by": "1 bond between its Mo and the face's N and 2 hydrogen bonds between its Cl and the face's H", "shortest_distances_Å": {"its Mo to the face's N": 1.88, "its Cl to the face's H": 2.08}, "its_most_stretched_bond": "Mo–Cl, by 10%", "bader_charge_of_the_bound_molecule_e": -0.68, "binding_energy_eV": {"r²SCAN+rVV10": -2.49, "rev-vdW-DF2": -2.27, "optB88-vdW": -2.47, "HSE06-D3(BJ)": -2.83, "spread": "0.56 eV (22%)"}, "vibrations": "calculated", "desorption": {"log10_prefactor_per_second_at_400_C": 18.3, "log10_rate_constant_per_second": {"r²SCAN+rVV10": [-4.3, 0.8, 3.9], "rev-vdW-DF2": [-2.2, 2.4, 5.2], "optB88-vdW": [-4.1, 0.9, 4.1], "HSE06-D3(BJ)": [-7.5, -1.8, 1.9], "spread": [5.3, 4.2, 3.3]}}}, "fastest_reaction_by_r²SCAN+rVV10_at_400_C": {"equation": "N–H* + MoCl₅ → N–MoCl₄* + HCl", "sort": "exchange of its Cl with the face's N–H", "lengths_at_its_top_Å": {"N–H, parting": 3.25, "Mo–Cl, parting": 3.53, "Mo–N, forming": 1.92}, "vibrations": "calculated", "log10_prefactor_per_second_at_400_C": 12.4, "notes_on_the_results": {"doubts": ["At its path's end the HCl has given its proton to another atom, so its desorption energy includes its forming again."]}}, "other_reactions": [{"equation": "MoCl₅ → MoCl₅*, with new covalent bonds", "r²SCAN+rVV10": {"reaction_energy_eV": -1.59}, "notes_on_the_results": {"doubts": ["At 400 °C its product mostly falls back."]}}], "notes_on_the_results": {"doubts": ["One of the face's protons moved to, or well towards, another atom under the bound molecule. The binding includes that, and no barrier to it was searched for."]}}}, "inhibitor_on_the_clean_surfaces": {"Mo(110)": {"cell": "1.12 nm², 64 atoms before the gas, 3×3 k-points and 540 eV", "whole_molecule": {"held_by": "2 bonds between its O and the face's Mo and 6 bonds between its C and the face's Mo", "shortest_distances_Å": {"its O to the face's Mo": 2.04, "its C to the face's Mo": 2.22}, "its_most_stretched_bond": "C–O, by 10%", "bader_charge_of_the_bound_molecule_e": -1.25, "binding_energy_eV": {"r²SCAN+rVV10": -2.92, "rev-vdW-DF2": -2.55, "optB88-vdW": -2.43, "spread": "0.49 eV (17%)"}, "vibrations": "calculated", "desorption": {"log10_prefactor_per_second_at_400_C": 20.0, "log10_rate_constant_per_second": {"r²SCAN+rVV10": [-8.1, -1.8, 2.1], "rev-vdW-DF2": [-4.5, 1.0, 4.4], "optB88-vdW": [-3.3, 1.9, 5.2], "spread": [4.8, 3.7, 3.1]}}}, "fastest_reaction_by_r²SCAN+rVV10_at_400_C": {"equation": "Hacac → C₅H₇O₂* + H*, by C–H scission", "doubts": ["Some of these results are doubtful; see the notes after them."], "sort": "scission of one of its C–H bonds", "bader_charge_of_the_gas's_atoms_at_its_end_e": -1.76, "vibrations": "calculated", "log10_prefactor_per_second_at_400_C": 13.3, "notes_on_the_results": {"doubts": ["Its reaction energy is that of a lower form of the product, to which no way was calculated."]}}, "other_reactions": [{"equation": "Hacac → acac* + H*, by O–H scission"}]}, "Si₃N₄": {"cell": "1.16 nm², 105 atoms before the gas, 1×1 k-points and 540 eV", "whole_molecule": {"held_by": "2 hydrogen bonds between its O and the face's H", "shortest_distances_Å": {"its O to the face's H": 2.11}, "bader_charge_of_the_bound_molecule_e": 0.0, "binding_energy_eV": {"r²SCAN+rVV10": -0.72, "rev-vdW-DF2": -0.67, "optB88-vdW": -0.85, "HSE06-D3(BJ)": -0.76, "ωB97M-V": -0.76, "spread": "0.18 eV (25%)"}, "vibrations": "calculated", "desorption": {"log10_prefactor_per_second_at_400_C": 17.1, "log10_rate_constant_per_second": {"r²SCAN+rVV10": [11.6, 12.8, "at once"], "rev-vdW-DF2": [12.0, "at once", "at once"], "optB88-vdW": [10.3, 11.9, 12.8], "HSE06-D3(BJ)": [11.2, 12.5, "at once"], "ωB97M-V": [11.1, 12.5, "at once"], "spread": [1.7, null, null]}}}, "fastest_reaction_by_r²SCAN+rVV10_at_400_C": {"equation": "NH₂* + Hacac → acac* + NH₃ (one of its paths)", "doubts": ["Its top is the highest structure on the lowest way through all that DFT's search calculated, and may be no true saddle.", "Some of these results are doubtful; see the notes after them."], "sort": "condensation of its O–H with the face's N–H group", "lengths_at_its_top_Å": {"O–H, parting": 1.83, "H–N, forming": 1.02, "Si–O, forming": 1.73}, "reaction_energy_with_the_by_product_in_the_gas_eV": {"r²SCAN+rVV10": -0.43, "rev-vdW-DF2": -0.37, "optB88-vdW": -0.56, "HSE06-D3(BJ)": -0.5, "ωB97M-V": -0.58, "spread": "0.21 eV (49%)"}, "vibrations": "calculated", "log10_prefactor_per_second_at_400_C": 11.9, "notes_on_the_results": {"doubts": ["An approximate top stands in for its transition state, so its rate is rough."]}}, "other_reactions": [{"equation": "Hacac → acac* + H*, by O–H scission, opening one of the face's Si–N bonds", "notes_on_the_results": {"doubts": ["At 400 °C its product mostly falls back."]}}, {"equation": "NH₂* + Hacac → acac* + NH₃ (one of its paths)", "r²SCAN+rVV10": {"reaction_energy_with_the_by_product_in_the_gas_eV": -0.04, "the_same_with_the_product_settled_to_a_lower_form_which_the_rates_do_not_use_eV": -0.2}}]}}, "inhibitor_layers": {"Mo(110)": {"form": "a layer of C₅H₇O₂ from Hacac, held by C–Mo and O–Mo bonds (Hacac → C₅H₇O₂* + ½ H₂)", "height_Å": 4.3, "bonds_to_the_face": {"C–Mo": {"for_each_molecule": 4.0, "mean_Å": 2.37}, "O–Mo": {"for_each_molecule": 4.6, "mean_Å": 2.19}}, "share_of_the_face_hidden_from_above": 0.97, "widest_opening_from_above_Å": 0.9, "widest_opening_with_one_missing_Å": 2.8, "energy_of_adding_the_first_eV": {"r²SCAN+rVV10": -3.29, "rev-vdW-DF2": -3.01, "optB88-vdW": -2.99, "spread": "0.30 eV (9%)"}, "loss_by_H₂": {"equation": "C₅H₇O₂* + H₂ → Hacac + H*", "doubts": ["Some of these results are doubtful; see the notes after them."], "reaction_energy_with_the_by_product_in_the_gas_eV": {"r²SCAN+rVV10": 1.3, "rev-vdW-DF2": 1.06, "optB88-vdW": 1.21, "spread": "0.24 eV (18%)"}, "vibrations": "calculated", "log10_rate_per_molecule_per_second": {"rev-vdW-DF2": [-3.8, -2.2, -1.1], "optB88-vdW": [-4.4, -2.6]}, "notes_on_the_results": {"doubts": ["The layer is crowded, in that its weakest molecule gains 2.1 eV less than a lone one in r²SCAN+rVV10. Any one molecule's loss can relieve that, so a fast loss may only thin the layer."]}}}, "Si₃N₄": {"form": "a layer of C₅H₇O₂ from Hacac, held by O–Si bonds, in place of some of the face's NH₂ (Hacac + NH₂* → C₅H₇O₂* + NH₃)", "molecules_in_the_cell": 4, "molecules_per_nm2": 3.4, "height_Å": 4.0, "bonds_to_the_face": {"O–Si": {"for_each_molecule": 1.0, "mean_Å": 1.68}}, "hydrogen_bonds": {"the face's N–H to its O": {"for_each_molecule": 1.0, "mean_Å": 2.02}}, "share_of_the_face_hidden_from_above": 0.93, "widest_opening_from_above_Å": 1.2, "widest_opening_with_one_missing_Å": 3.9, "face's_protons_left_in_the_cell": {"N–H": 7}, "energy_of_adding_the_first_eV": {"r²SCAN+rVV10": -0.43, "rev-vdW-DF2": -0.37, "optB88-vdW": -0.56, "HSE06-D3(BJ)": -0.5, "ωB97M-V": -0.58, "spread": "0.21 eV (49%)"}, "notes_on_the_results": {"doubts": ["By r²SCAN+rVV10 this form wouldn't be taken up in 100 s at 100 Pa and then stay for a second, between 100 and 300 °C, so the layer may not form."]}}}, "precursor_on_a_full_layer": {"Mo(110)": {"doubts": ["Some of these results are doubtful; see the notes after them."], "whole_molecule": {"held_by": "the charge that it has traded with the surface, with no bond or hydrogen bond, going by distances", "shortest_distances_Å": {"its Mo to an inhibitor's H": 2.91}, "bader_charge_of_the_bound_molecule_e": -0.86, "binding_energy_eV": {"r²SCAN+rVV10": -1.92, "rev-vdW-DF2": -1.47, "optB88-vdW": -1.7, "spread": "0.45 eV (23%)"}, "vibrations": "estimated", "desorption": {"log10_prefactor_per_second_at_400_C": 16.8, "log10_rate_constant_per_second": {"r²SCAN+rVV10": [-0.3, 3.5, 5.9], "rev-vdW-DF2": [4.0, 6.9, 8.7], "optB88-vdW": [1.8, 5.2, 7.3], "spread": [4.3, 3.4, 2.8]}}}, "note_on_the_rates": "They take the molecule to wait as the bound ion, whose coverage isn't known. An empty site's rate, which is an upper limit, has a log10 of -2.4 at 400 °C in r²SCAN+rVV10.", "notes_on_the_results": {"doubts": ["The bound precursor is partly or wholly an ion, with no bond to the face or the layer. Such ions repel, so this binding holds only for about one to a cell, and doesn't show that they would fill the sites. No hybrid checked that transfer of charge, which semilocal functionals tend to overstate."]}}, "Si₃N₄": "It isn't given here, since this layer isn't shown to stay at any of these temperatures, by any of the methods."}, "precursor_on_a_layer_with_one_molecule_missing": {"Mo(110)": {"not_searched": ["No further reaction was searched, since in the learned potential the precursor reacts freely with the face itself."], "whole_molecule": {"held_by": "bonding of its Cl to the face's Mo and bonding of its Mo to an inhibitor's O", "shortest_distances_Å": {"its Cl to the face's Mo": 2.42}, "height_of_its_Mo_above_the_undisturbed_layer's_highest_heavy_atom_Å": 0.4, "bader_charge_of_the_bound_molecule_e": -1.38, "binding_energy_eV": {"r²SCAN+rVV10": -3.76, "rev-vdW-DF2": -2.92, "optB88-vdW": -3.13, "spread": "0.84 eV (22%)"}, "vibrations": "estimated", "desorption": {"log10_prefactor_per_second_at_400_C": 18.1, "log10_rate_constant_per_second": {"r²SCAN+rVV10": [-16.9, -9.0, -4.1], "rev-vdW-DF2": [-8.8, -2.8, 1.0], "optB88-vdW": [-10.8, -4.3, -0.3], "spread": [8.1, 6.2, 5.1]}}}, "fastest_reaction_by_r²SCAN+rVV10_at_400_C": {"equation": "MoCl₅ → MoCl₄* + Cl*", "doubts": ["Some of these results are doubtful; see the notes after them."], "sort": "scission of its Mo–Cl bond", "lengths_at_its_top_Å": {"Mo–Cl, parting": 3.25}, "reaction_energy_eV": {"r²SCAN+rVV10": -3.27, "rev-vdW-DF2": -2.59, "optB88-vdW": -2.67, "spread": "0.68 eV (21%)"}, "vibrations": "from the clean face and estimated", "log10_prefactor_per_second_at_400_C": 13.2, "notes_on_the_results": {"doubts": ["By r²SCAN+rVV10 at 400 °C its product mostly falls back, so its rate rests on the assumed further step, and would be higher if that is quicker, as when its parts move apart on the metal or one of them desorbs.", "Its saddle wasn't followed down to the reactants and the products."]}}}, "Si₃N₄": "It isn't given here, since this layer isn't shown to stay at any of these temperatures, by any of the methods."}, "comparison": {"about": "These are calculated steps on ideal slabs, and no forecast of whether or where a film grows, even where the methods agree. A rule that we built on such steps called 22 of 50 published cases of selective deposition rightly (44%), where always saying “no selectivity” gets 25. What follows comes from the same states as the rates above. The precursor's uptake is how often an empty site gains it for at least a second. Where the bound molecule stays that long, every collision is assumed to count, less any that a calculated saddle before that state turns back. Otherwise it's the collisions times the chance of its likeliest reaction that leaves its central atom there. It has a range where a product can fall back or carry that atom off, or where the whole molecule, if it ignored its neighbours, would fill most sites but leaves within a second, as the further step that uses that state up takes a second or no time. Where r²SCAN+rVV10 has a by-product leave within that second, its calculated exit is the further step, and gives no range. By our own criterion the inhibitor stays where a lone molecule takes the layer's form within 100 s at 100 Pa, and then can't return to the gas within a second. A form that loses an H to a metal, or an acidic one to a bare metallic nitride's N or a metal's adsorbed O (whose hop to the metal is assumed), stays instead unless it's over 0.2 eV uphill in free energy, with that H adsorbed or gone as H₂ at 0.1 Pa, and always where we lack the H's energy. The layer is then taken to be complete, unless heat removes one of its molecules, or takes one over the top of a scission on a metal (other than a β hydrogen's), within a second, which may only thin it, and the precursor then has no rate. Nor has it where a form that wouldn't last crosses such a top, or loses one of two fragments other than H, sooner than it returns to the gas. Otherwise, where no form stays the surface is taken to be clean, though a few molecules may still break there, and where only another form does, whose layer wasn't calculated, the precursor has no rate. A layer is full by our own cut-off on what a further molecule gains, and a missing molecule's site is as it was before the inhibitor came. Further bonds, cross-links and reactions of a molecule's leftover ligands are left out, and only a few sorts of loss were searched. A form that has given off a by-product is assumed not to return, though on a hydroxylated oxide it might, by taking a neighbouring OH's proton.", "the_inhibitor's_fate": {"Mo(110)": {"note": "These leave out its decomposition, which has no calculated rate.", "r²SCAN+rVV10": ["stays unless it decomposes", "stays unless it decomposes", "stays unless it decomposes"], "rev-vdW-DF2": ["stays unless it decomposes", "stays unless it decomposes", "stays but may not fill its layer"], "optB88-vdW": ["stays unless it decomposes", "stays unless it decomposes", "stays unless it decomposes"]}, "Si₃N₄": {"r²SCAN+rVV10": ["reacts too slowly to stay", "reacts too slowly to stay", "reacts too slowly to stay"], "rev-vdW-DF2": ["reacts too slowly to stay", "reacts too slowly to stay", "reacts too slowly to stay"], "optB88-vdW": ["reacts too slowly to stay", "reacts too slowly to stay", "reacts too slowly to stay"], "HSE06-D3(BJ)": ["reacts too slowly to stay", "reacts too slowly to stay", "reacts too slowly to stay"], "ωB97M-V": ["reacts too slowly to stay", "reacts too slowly to stay", "reacts too slowly to stay"]}}, "log10_of_the_precursor's_uptake_on_Mo(110)_over_that_on_Si₃N₄": {"without the inhibitor": {"r²SCAN+rVV10": [0.0, 0.1, 0.5], "rev-vdW-DF2": [0.0, 0.5, "0.4 to 1.4"], "optB88-vdW": [0.0, 0.0]}}, "at_400_C": {"without the inhibitor": "By r²SCAN+rVV10, on Mo(110) the precursor binds by 6.8 eV and stays, and is assumed to be taken up at every collision, which is an upper limit, as any barrier on its way in is left out. On Si₃N₄ the precursor is taken up by reacting (N–H* + MoCl₅ → N–MoCl₄* + HCl), at about 10^4 s⁻¹. On Si₃N₄ that uptake is an empty site's, but most sites hold the whole molecule, and so react at about 10^2 s⁻¹. Its calculated uptake is within tenfold on the two by all 3 methods. It's over 1 s⁻¹ on both by all 3 methods."}}, "run_times": {"about": "Measured hours of all the calculations that this pair draws on, most of which other records share. A card is a GPU.", "programs": ["dft", "dft", "PET-MAD-S 1.6.0", "simple-dftd3 1.7"], "r²SCAN+rVV10": {"core_hours": 1165.51}, "rev-vdW-DF2": {"core_hours": 116.27}, "optB88-vdW": {"core_hours": 114.84}, "HSE06-D3(BJ)": {"core_hours": 1.15, "card_hours": 0.16}, "ωB97M-V": {"core_hours": 2.83, "card_hours": 0.17}, "searches, and other runs": {"core_hours": 382.97, "card_hours": 0.21}}}